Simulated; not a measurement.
{"formula": "Al3O3(PO4)", "space_group": "R3m", "property": "surface energy and band edges", "of": {"face": "(1 1 -2 3)", "terminations": ["O, with Al at 0.12 Å, O at 0.72 Å, O at 1.17 Å, Al at 1.29 Å, O at 1.74 Å, O at 1.89 Å, Al at 2.01 Å and O at 2.36 Å beneath it as cut", "O, with O at 1.11 Å, P at 1.38 Å, Al at 1.63 Å, O at 1.73 Å, O at 1.89 Å and O at 2.35 Å beneath it as cut"]}, "method": {"name": "r²SCAN on a slab", "program": "dft"}, "notes": ["The cut isn't flat, but goes round some atoms.", "The cut breaks 18.7 Al–O (1.82 to 2.04 Å) bonds per nm², for the two new faces together.", "The slab's two sides differ, so its energy and stress are their means, and any pair of numbers is in the order of the terminations.", "The slab is bare and stoichiometric. A learned potential (PET-OMat) chose its cut.", "The remaining notes are on the crystal's structure and ground state.", "The gap in r²SCAN is typically 20 to 30% too narrow, by our tests."], "caution": "Some of these results are doubtful; see the notes after them.", "values": {"mean_surface_energy_J_per_m2": null, "ionisation_energy_eV": null, "electron_affinity_eV": null}, "structure": {"cell": {"a": 7.701, "c": 6.509}, "sites": [["Al", "9b", 0.1272, 0.8728, 0], ["P", "3a", 0, 0, 0.5832], ["O", "3a", 0, 0, 0.8266], ["O", "9b", 0.2063, 0.7937, 0.7723], ["O", "9b", 0.2245, 0.7755, 0.188]], "relaxed_in": "r²SCAN", "starting_structure": "a calculated one, made by putting other elements into a structure from the Materials Project or the Crystallography Open Database and relaxing it with the learned potential PET-OMat", "slab": {"atoms": 99, "thickness_A": 17.0, "surface_cell": {"a": 4.95, "b": 11.96, "gamma": 85.0}}}, "ground_state": {"method": "r²SCAN", "program": "dft", "energy_above_hull_meV_per_atom": 18, "magnetic_order": "none"}, "notes_on_the_results": {"notes": ["As cut, the slab has an electric field inside, from a polar cut or from charge that passes between its sides, and it wasn't relaxed. Another termination of this face needn't have one. Such a field tilts a slab's levels, and makes its energy depend on its thickness. So its figures are unreliable, and none is given as a value."], "on_the_method": {"known_error": "None applies, since it gives no value."}}, "run_times": {"this_property": ["The learned potential PET-OMat, first guess at the structure, which DFT may not use (11 atoms): 10 s on 4 vCPUs (Intel Xeon).", "The learned potential PET-OMat, screening and relaxations of candidate slabs, 5 runs (at most 128 atoms): from 2.7 min (1 face) to 7.8 min (13 faces) on 16 vCPUs, summing to 19 min.", "r²SCAN single point, 18 runs: from 19 s (55 atoms, 25 k-points, cell with vacuum) to 4.0 min (132 atoms, 45 k-points, cell with vacuum) on 16 vCPUs, summing to 23 min.", "r²SCAN single point, 10 runs: from 9 s (11 atoms, 130 k-points) to 2.1 min (11 atoms, 1,694 k-points) on 4 vCPUs, summing to 4.7 min.", "r²SCAN relaxation in a fixed cell, 2 runs (12 k-points, cell with vacuum): 11 s (33 atoms, 5 steps) and 30 s (55 atoms, 6 steps) on 16 vCPUs (Intel Xeon).", "r²SCAN single point with band energies (55 atoms, 20 k-points, bands at 29 k-points, cell with vacuum): 65 s on 16 vCPUs (Intel Xeon).", "r²SCAN single point with band energies, 2 runs (11 atoms, bands at 1 k-point): 4 s (54 k-points) and 5 s (80 k-points) on 4 vCPUs (Intel Xeon).", "HSE06 single point with band energies (11 atoms, 54 k-points, bands at 1 k-point): 7 s on 16 vCPUs (Intel Xeon).", "HSE06 single point (33 atoms, 6 k-points, cell with vacuum): 20 s on 16 vCPUs (Intel Xeon).", "Together these used 12 vCPU-hours.", "These runs were for 7 cuts of its faces together."]}}